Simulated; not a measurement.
{"formula": "Cu3PSe3S", "space_group": "Cm", "property": "point defect", "of": {"defect": "interstitial S"}, "method": {"name": "HSE06 supercell at one k-point, with the atoms held where r²SCAN left them after a search in PBEsol, and corrected for its size", "program": "VASP 6.6.1, with our DFT code for the band gap and the permittivities, our DFT code for the step to the valence-band top, and pydefect 0.10.1 for the correction", "known_error": "This sort of defect wasn't checked systematically, but donors' levels deeper than 0.1 eV were 0.3 eV from measured ones on average, and anion vacancies' 0.5 eV. Any check of this hybrid's levels against measurement, here or in the notes, used r²SCAN's step from the supercell's highest filled level to the valence-band top. None was repeated with the hybrid's own step, which is used here. That step is calculated in our DFT code, and is taken to be the same in VASP."}, "notes": ["Charges from +2 to −2 were calculated, in a supercell of 48 atoms whose images lie 10.1 Å apart. There, at one mean-value k-point, away from Γ, VASP relaxed 17 defect structures with PBEsol, and then, with r²SCAN, the best at each charge that the defect held. A relaxation stops, often at its first step in the second functional, once it is predicted to gain under 4 meV more in the first or 8 meV in the second, and that gain is counted. One that runs out of steps may have up to 50 meV left. The size correction (after Kumagai and Oba) uses a static permittivity of 12.4 to 13.0 by axis, from our DFT code's perturbation theory with r²SCAN. That functional gives this crystal a direct gap of only 0.52 eV, so the permittivity is a rough one, from a coarse k-mesh that avoids the points of high symmetry.", "Each charge's spin was chosen at a k-point that splits degenerate levels, and in PBEsol unless another came close there, so a higher one may be the true one. Only its likeliest places were calculated, so a lower one may have been missed. Only the nearest neighbours are listed, so longer bonds may be left out.", "The remaining notes are on the crystal's structure and ground state.", "r²SCAN puts Cu's and Ag's filled d levels too high, so such a compound's gap is typically 0.6 to 1.1 eV too narrow, and can close."], "caution": "Some of these results are doubtful; see the notes after them.", "values": {"host_band_gap_eV": 1.13, "stable_charges": [0], "further_charges_may_be_stable": true, "transition_levels": []}, "structure": {"cell": {"a": 7.631, "b": 7.695, "c": 6.525, "beta": 125.21}, "sites": [["Cu", "2a", 0, 0, 0], ["Cu", "4b", 0.0215, 0.2646, 0.5257], ["P", "2a", 0.5215, 0, 0.0083], ["Se", "2a", 0.1551, 0, 0.7593], ["Se", "4b", 0.1388, 0.2603, 0.2568], ["S", "2a", 0.6315, 0, 0.7748]], "relaxed_in": "r²SCAN", "starting_structure": "a calculated one from the Open Quantum Materials Database"}, "ground_state": {"method": "r²SCAN", "program": "our DFT code", "energy_above_hull_meV_per_atom": 11, "magnetic_order": "none"}, "notes_on_the_results": {"notes": ["VASP then ran HSE06 on five of the defect's structures and on the perfect cell, with the atoms held. Those are the states that were stable in r²SCAN or might become so, and the hybrid hasn't tested any other charge. The valence-band top is the perfect cell's highest level, moved by HSE06's own step from its k-point to the true top, and the gap of 1.1 eV is HSE06's by our DFT code. The step from the perfect cell's highest filled level to the valence-band top is 0.28 eV, by two HSE06 runs in our DFT code on r²SCAN's structures: the perfect supercell at its one k-point, and the crystal's own cell on a k-mesh. Having only one k-point shifts that level, usually downwards through the exact exchange, and counting the step from it cancels that error.", "A charge of +1 isn't counted, since its last carriers may belong to the host, and stay near the defect only in so small a cell. But it may be a real state of the defect.", "As the Fermi level rises through the gap, the defect's charge seems to go from +1 to 0. (+1/0) isn't settled, and came out 0.10 eV above the valence-band top and 1.03 eV below the conduction-band bottom. No negative state was found to be stable in the gap.", "Counting from the valence-band top, the study from r²SCAN's energies, in the same gap, has no level in the gap.", "At a charge of 0, it has 1 S at 2.05 Å, 1 P at 2.08 Å and 1 Cu at 2.49 Å, and one S atom has moved 0.9 Å away from it. At a charge of +1, with one unpaired electron and 56% of the atoms' spin on two Cu and two S, it has 1 S at 2.05 Å and 1 P at 2.09 Å, and one S atom has moved 1.0 Å away from it.", "The remaining notes are on the crystal's structure and ground state.", "The crystal lies 11 meV per atom above another structure of this formula, one from our own calculations in space group Pmn2_1."]}, "run_times": {"this_property": ["Our DFT code, r²SCAN single point (8 atoms, 60 k-points): 7 s on 4 vCPUs (Intel Xeon 6975P-C).", "Our DFT code, HSE06 single point with band energies (8 atoms, 100 k-points, bands at 3 k-points): 86 s on 16 vCPUs (AMD EPYC).", "Our DFT code, r²SCAN single point with band energies (8 atoms, 128 k-points, bands at 4 k-points): 14 s on 4 vCPUs (AMD EPYC).", "Our DFT code, r²SCAN DFPT permittivity and Born charges with their ground state (8 atoms, 60 k-points): 2.8 min on 16 vCPUs (AMD EPYC).", "Our DFT code, r²SCAN DFPT Γ-point phonons with their ground state (8 atoms, 60 k-points): 11 min on 16 vCPUs (AMD EPYC).", "pydefect, finite-size charge corrections, 21 runs: 2 to 3 s each on 4 vCPUs (AMD EPYC), summing to 59 s.", "Our DFT code, HSE06 single point of the perfect supercell for the step to the valence-band top (48 atoms, 1 k-point): 31 s on 16 vCPUs (Intel Xeon).", "Our DFT code, HSE06 single point with band edges for the step to the valence-band top (8 atoms, 125 k-points): 55 s on 16 vCPUs (Intel Xeon).", "Its runs, timed or not, include those on the perfect crystal, and the semilocal search for the defect's structures."]}}